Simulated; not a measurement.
{"material": "GaN with Lu on 8.33% of the cation sites, as a (0001) film at -3% biaxial strain", "series": ["GaN with 4 X on cation sites, in a cell of 48 formula units, as a film at -3% strain: the element X changes", "GaN with 4 Lu on cation sites, in a cell of 48 formula units, as a film: the strain changes", "GaN with n Lu on cation sites, in a cell of 48 formula units, as a film at -3% strain: the number n changes"], "method": "Plane-wave PAW DFT in our DFT code, with static nuclei, in a neutral periodic cell of 48 formula units, Ga44Lu4N48. Structures were searched with the learned potential PET-MAD, which also proposed the steps, and relaxed on r²SCAN+rVV10's forces at the k-point (¼, ¼, ¼). Values in r²SCAN, PBEsol and LDA are each relaxed again in that functional, on its own lattice, and HSE06's are single points on the r²SCAN+rVV10 structures. Energies, gaps and charges are taken on four k-points that include Γ, after a search for lower electronic states, which also tries spin in the main method, and in the others if the gap is narrow. A gap is between the last filled and the first empty level there, a defect's included. The smooth cutoff is centred at 570 eV, or 510 eV in HSE06. The film is a bulk cell with no surfaces, whose plane is held at this strain from the same composition's stress-free wurtzite phase (positive is tensile). Its height is free. The cations are in one fixed quasi-random arrangement. Coordinations are Hoppe's effective ones, with their weighted bond lengths. The dopants' and vacancies' sites aren't searched again in the reversed state, so it can differ in energy. Uniform reversal is a climbing elastic band on which the columns of atoms along c are held in step. The atoms are otherwise free. A barrier is its top over the starting state. That top wasn't tested for a second unstable direction, so a lower way may lie beside it. The polarisation is half the charge that a reversal moves along c, by Berry phases. Those phases, and the images' and the reversed state's energies, are at (¼, ¼, ¼). The steepest slope is the field along c at which the band's own path would run downhill throughout. Nothing is relaxed in a field, so it only estimates the intrinsic coercive field. Real films switch by nuclei and moving walls, at lower fields. The free path holds no atoms, and its barrier depends on the cell's size. It was searched with PET-MAD, on which its way between the saddles rests. The other methods have only the saddle that is highest in the main one.", "known_errors": ["The checks against measurements give mean differences, for r²SCAN+rVV10 unless another method is named. Our marks were set beforehand. A value's is in brackets, and changes between compositions or stresses have to be within 50% of their size, with 80% going the right way.", "The polarisation, against the remanent one of AlScN, AlBN, AlYN, AlGdN, GaScN and ZnMgO films: 7% off on 15 values (mark 10%); the changes are 37% off; 6 of 6 go the right way. This met our marks.", "The steepest slope of a uniform reversal's energy against its polarisation, in stress-free cells, against alloy films' coercive fields: 4.0 times as large on 9 values (mark 50%). This missed our marks. In clamped AlScN it's 6 times. Films switch by nuclei and moving walls.", "That slope's relative changes, against those of coercive fields: the changes are 39% off; 12 of 14 go the right way. This met our marks.", "Barriers have no measured values. Other dopants weren't checked, nor the effects of vacancies.", "VASP's r²SCAN+rVV10 differs by 1% on 6 barriers (of 228 meV per formula unit on average).", "In undoped crystals, on 24 barriers (of 409 meV per formula unit on average), the differences from the RPA are 3% for r²SCAN+rVV10, 4% for r²SCAN, 8% for PBEsol, 4% for LDA and 2% for HSE06.", "The free path is searched twice, the second time harder, and the lower sound one is kept. ", "Our DFT code warns that the Berry phases' mesh is coarse, but 2×2×4 k-points changed 7 polarisations by 0.2% at most.", "Another quasi-random arrangement of the dopants changed 12 uniform barriers by 4% on average, and 19 meV per formula unit at most."], "starting_state": {"r²SCAN+rVV10": {"a_A": 3.125, "c_A": 5.304, "c_over_a": 1.698, "mean_u": 0.3696, "least_and_most_buckling_of_a_column_A": [0.59, 0.74], "volume_per_cation_site_A3": 22.42, "by_element": {"Ga": {"coordination": 4.0, "bond_A": 1.924, "bader_charge_e": 1.67}, "Lu": {"coordination": 4.0, "bond_A": 2.116, "bader_charge_e": 1.93}, "N": {"coordination": 3.9, "bond_A": 1.932, "bader_charge_e": -1.69}}, "mean_stress_in_the_plane_GPa": -13.1}, "gap_eV": {"r²SCAN+rVV10": 2.5, "HSE06": 3.39}}, "uniform_reversal": {"by the layered hexagonal structure": {"motion": "Each buckled layer flattens, and buckles the other way.", "barrier_meV_per_formula_unit": {"r²SCAN+rVV10": 639.3, "r²SCAN": 611.9, "PBEsol": 601.4, "LDA": 639.3, "HSE06": 612.5}, "polarisation_uC_per_cm2": {"r²SCAN+rVV10": 142.0, "r²SCAN": 141.1, "PBEsol": 141.6, "LDA": 144.8}, "reversed_state's_energy_meV_per_formula_unit": {"r²SCAN+rVV10": 0.0, "r²SCAN": 0.0, "PBEsol": 0.0, "LDA": 0.0}, "no_field": "In r²SCAN+rVV10, r²SCAN, PBEsol and LDA the band takes another way, or is too irregular for one.", "r²SCAN+rVV10": {"anions'_mean_travel_against_the_cations_A": 1.383, "effective_charge_of_an_anion_over_that_travel_e": -2.87, "images": {"charge_switched_uC_per_cm2": [0.0, 0.1, 3.1, 13.4, 29.0, 46.2, 65.8, 85.3, 106.1, 130.3, 153.7, 170.5, 186.4, 202.4, 219.3, 237.3, 254.7, 269.9, 280.1, 284.0, 284.1], "energy_meV_per_formula_unit": [0.0, 7.1, 42.9, 131.1, 257.3, 380.5, 493.1, 571.7, 617.0, 634.2, 640.2, 635.4, 615.3, 570.6, 495.4, 387.8, 260.5, 136.2, 50.0, 10.1, 0.0], "largest_force_left_eV_per_A": 0.08}}, "top": {"r²SCAN+rVV10": {"a_A": 3.125, "c_A": 5.84, "c_over_a": 1.869, "mean_u": 0.5121, "least_and_most_buckling_of_a_column_A": [-0.08, -0.06], "volume_per_cation_site_A3": 24.69, "by_element": {"Ga": {"coordination": 3.2, "bond_A": 1.847, "bader_charge_e": 1.64}, "Lu": {"coordination": 4.3, "bond_A": 2.165, "bader_charge_e": 2.0}, "N": {"coordination": 3.1, "bond_A": 1.854, "bader_charge_e": -1.67}}, "mean_stress_in_the_plane_GPa": -17.4}, "gap_eV": {"r²SCAN+rVV10": 1.8, "HSE06": 2.63}}}}, "lowest_free_path_found": {"search": "PET-MAD relaxed 10 paths, towards 1 reversed state. The one that was kept, by its r²SCAN+rVV10 top, began as the route by the layered hexagonal structure, taken by single columns. It has 20 high summits in PET-MAD, of which r²SCAN+rVV10 refined 1.", "barrier_meV_per_formula_unit": {"r²SCAN+rVV10": 117.9, "r²SCAN": 110.2, "PBEsol": 110.4, "LDA": 119.2, "HSE06": 105.7}, "r²SCAN+rVV10": {"barrier_eV_per_cell": 5.66, "barrier_over_the_lowest_uniform_one": 0.18, "columns_at_the_top": {"under a fifth of the way": 16, "on their way": 1, "over four fifths of the way": 7}}, "top": {"r²SCAN+rVV10": {"a_A": 3.125, "c_A": 5.431, "c_over_a": 1.738, "mean_u": 0.4508, "least_and_most_buckling_of_a_column_A": [-0.79, 0.79], "volume_per_cation_site_A3": 22.96, "by_element": {"Ga": {"coordination": 3.9, "bond_A": 1.915, "bader_charge_e": 1.67}, "Lu": {"coordination": 3.9, "bond_A": 2.122, "bader_charge_e": 1.95}, "N": {"coordination": 3.8, "bond_A": 1.923, "bader_charge_e": -1.69}}, "mean_stress_in_the_plane_GPa": -14.4}, "gap_eV": {"r²SCAN+rVV10": 2.4, "HSE06": 3.33}}}, "changes": {"from": "GaN with Lu on 8.33% of the cation sites, as a (0001) film at 0% biaxial strain", "the barrier to uniform reversal by the layered hexagonal structure, in meV per formula unit": {"r²SCAN+rVV10": 124.3, "r²SCAN": 104.3, "PBEsol": 112.1, "LDA": 125.0, "HSE06": 95.8, "methods_agree_on_the_sign": "yes"}, "the barrier on the lowest free path found, in meV per formula unit": {"r²SCAN+rVV10": 10.3, "r²SCAN": 8.8, "PBEsol": 9.4, "LDA": 11.0, "HSE06": 7.4, "methods_agree_on_the_sign": "yes"}, "the polarisation that reverses by the layered hexagonal structure, in μC/cm²": {"r²SCAN+rVV10": 13.3, "r²SCAN": 12.9, "PBEsol": 13.1, "LDA": 13.6, "methods_agree_on_the_sign": "yes"}}, "r²SCAN+rVV10_structure_at_the_top_by_the_layered_hexagonal_structure": {"cell_A": [[9.374, 0.0, 0.0], [0.0, 10.824, 0.0], [0.0, 0.0, 11.68]], "fractional_positions": {"Ga": "0.0073 0.0003 0.9927; 0.1745 0.2510 0.9779; 0.9983 0.1714 0.2129; 0.1710 0.4172 0.2010; 0.9833 0.0050 0.4567; 0.1507 0.2469 0.4728; 0.0076 0.1637 0.7677; 0.1589 0.4181 0.7151; 0.0011 0.4981 0.9965; 0.1728 0.7502 0.9829; 0.9965 0.6654 0.2003; 0.1640 0.9219 0.2209; 0.9914 0.4961 0.4482; 0.1521 0.7505 0.4236; 0.0030 0.6640 0.7094; 0.1627 0.9161 0.7162; 0.3401 0.9952 0.9657; 0.4983 0.2481 0.9380; 0.3309 0.1685 0.2531; 0.4977 0.4053 0.2145; 0.5117 0.2523 0.5281; 0.3226 0.1660 0.7025; 0.3242 0.4995 0.9452; 0.4963 0.7429 0.9177; 0.3320 0.6717 0.2268; 0.4912 0.9281 0.2098; 0.5139 0.7478 0.4638; 0.3254 0.6733 0.6586; 0.5003 0.9113 0.7138; 0.6677 0.9955 0.9278; 0.8290 0.2473 0.9501; 0.6676 0.1671 0.2466; 0.8289 0.4011 0.2027; 0.6795 0.9964 0.4945; 0.8458 0.2559 0.5392; 0.6744 0.1587 0.7159; 0.8492 0.4228 0.7653; 0.6649 0.5049 0.9395; 0.8316 0.7503 0.9841; 0.8226 0.9270 0.1745; 0.6880 0.5009 0.4719; 0.8288 0.7564 0.3915; 0.6787 0.6744 0.7004; 0.8502 0.9127 0.7230", "Lu": "0.3346 0.9950 0.4804; 0.5011 0.4317 0.7153; 0.3347 0.4887 0.4512; 0.6477 0.6582 0.1845", "N": "0.9981 0.0071 0.1830; 0.1720 0.2452 0.1997; 0.0044 0.1539 0.5307; 0.1396 0.3992 0.4130; 0.0076 0.9920 0.7788; 0.1736 0.2575 0.7630; 0.0017 0.1695 0.9620; 0.1780 0.4183 0.0164; 0.9911 0.4938 0.1837; 0.1617 0.7499 0.2371; 0.9875 0.6587 0.4184; 0.1409 0.9172 0.4358; 0.0162 0.5116 0.7731; 0.1592 0.7557 0.6817; 0.0017 0.6710 0.0035; 0.1796 0.9153 0.0140; 0.3320 0.0009 0.2707; 0.4990 0.2490 0.2671; 0.3303 0.1901 0.5021; 0.5308 0.4212 0.5181; 0.3277 0.9966 0.6858; 0.5005 0.2376 0.7110; 0.3378 0.1610 0.9659; 0.4912 0.4172 0.9214; 0.3410 0.5026 0.2516; 0.4687 0.7696 0.1680; 0.3314 0.6868 0.4696; 0.5279 0.9003 0.5263; 0.3054 0.5031 0.6566; 0.4975 0.7350 0.7259; 0.3229 0.6640 0.9292; 0.4943 0.9136 0.9099; 0.6544 0.0122 0.1902; 0.8385 0.2478 0.2699; 0.6795 0.1612 0.5271; 0.8467 0.4269 0.5297; 0.6793 0.9897 0.7445; 0.8416 0.2527 0.7315; 0.6641 0.1642 0.9477; 0.8365 0.4154 0.9506; 0.6607 0.4656 0.1582; 0.8337 0.7608 0.2155; 0.6626 0.6554 0.4078; 0.8217 0.9254 0.4170; 0.6916 0.5231 0.7654; 0.8439 0.7546 0.6724; 0.6586 0.6705 0.9873; 0.8286 0.9191 0.9929"}}, "run_times": ["one route's r²SCAN+rVV10 relaxations and elastic bands in our DFT code, with starts and steps from PET-MAD (96 atoms): 3,228 s on 8 vCPUs (Intel Xeon).", "a search for paths with PET-MAD, and its r²SCAN+rVV10 saddles in our DFT code, 2 runs (96 atoms): 2,855 to 5,442 s each on 16 vCPUs (AMD EPYC, Intel Xeon).", "r²SCAN+rVV10 single points in our DFT code, with a search for lower electronic states and Bader charges (96 atoms): 554 s on 8 vCPUs (Intel Xeon).", "the phases, bands and saddle relaxed again in r²SCAN, in our DFT code, with steps from PET-MAD (96 atoms): 716 s on 8 vCPUs (AMD EPYC).", "r²SCAN single points in our DFT code, with a search for lower electronic states (96 atoms): 137 s on 8 vCPUs (Intel Xeon).", "the phases, bands and saddle relaxed again in PBEsol, in our DFT code, with steps from PET-MAD (96 atoms): 615 s on 8 vCPUs (Intel Xeon).", "PBEsol single points in our DFT code, with a search for lower electronic states (96 atoms): 72 s on 8 vCPUs (AMD EPYC 9755).", "the phases, bands and saddle relaxed again in LDA, in our DFT code, with steps from PET-MAD (96 atoms): 472 s on 8 vCPUs (AMD EPYC).", "LDA single points in our DFT code, with a search for lower electronic states (96 atoms): 88 s on 8 vCPUs (Intel Xeon).", "HSE06 single points in our DFT code, with a search for lower electronic states (96 atoms): 1,994 s on 16 vCPUs (Intel Xeon).", "r²SCAN+rVV10 single points in our DFT code, with a search for lower electronic states and Berry phases (96 atoms): 520 s on 8 vCPUs (Intel Xeon).", "r²SCAN single points in our DFT code, with a search for lower electronic states and Berry phases (96 atoms): 496 s on 8 vCPUs (Intel Xeon).", "PBEsol single points in our DFT code, with a search for lower electronic states and Berry phases (96 atoms): 343 s on 8 vCPUs (Intel Xeon).", "LDA single points in our DFT code, with a search for lower electronic states and Berry phases (96 atoms): 183 s on 8 vCPUs (AMD EPYC)."]}